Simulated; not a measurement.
{"formula": "LiC2O2", "space_group": "C2/m", "property": "electric field gradients and quadrupole couplings", "method": {"name": "r²SCAN", "program": "dft", "known_error": "In our tests on 74 crystals, 83 quadrupole couplings of various elements lay typically 10% from the measured ones, and within 25% four times in five, though small ones can be far off."}, "notes": ["The gradients are for atoms at rest. Vzz is the tensor's principal value of largest size. A coupling is the size of eQVzz/h, for the isotope's tabulated quadrupole moment Q (Stone, IAEA, INDC(NDS)-0833, 2021). A site's number counts its element's sites in the structure's order.", "The remaining notes are on the crystal's structure and ground state.", "The gap in r²SCAN is typically 20 to 30% too narrow, by our tests."], "structure": {"cell": {"a": 7.126, "b": 9.53, "c": 3.294, "beta": 101.2}, "sites": [["Li", "4g", 0, 0.1459, 0], ["C", "4h", 0, 0.3914, 0.5], ["C", "4i", 0.3603, 0, 0.334], ["O", "4h", 0, 0.2597, 0.5], ["O", "4i", 0.1925, 0, 0.1342]], "relaxed_in": "r²SCAN", "starting_structure": "a calculated one from the Materials Project"}, "values": {"sites": {"Li": {"Vzz_1e21_V_per_m2": -0.033, "asymmetry": 0.16, "Vzz_axis": "at 48° to its shortest bond (to O)", "isotope": "7Li", "quadrupole_coupling_size_MHz": 0.032, "highest_NQR_line_MHz": 0.016}, "C1": {"Vzz_1e21_V_per_m2": 3.73, "asymmetry": 0.52}, "C2": {"Vzz_1e21_V_per_m2": 3.55, "asymmetry": 0.5}, "O1": {"Vzz_1e21_V_per_m2": -13.6, "asymmetry": 0.59, "isotope": "17O", "quadrupole_coupling_size_MHz": 8.4, "highest_NQR_line_MHz": 2.38}, "O2": {"Vzz_1e21_V_per_m2": -12.4, "asymmetry": 0.69, "isotope": "17O", "quadrupole_coupling_size_MHz": 7.68, "highest_NQR_line_MHz": 2.14}}}, "ground_state": {"method": "r²SCAN", "program": "dft", "energy_above_hull_meV_per_atom": 294, "magnetic_order": "none"}, "run_times": {"this_property": ["r²SCAN single point with electric field gradients (10 atoms, 384 k-points): 10 s on 4 vCPUs (AMD EPYC)."]}}